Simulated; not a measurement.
{"formula": "MgWO4", "space_group": "P2/c", "property": "the phonon spectrum, its stability, and the vibrational entropy and zero-point energy", "method": {"name": "harmonic phonons, starting from the crystal as relaxed in r²SCAN", "program": "dft", "settings": {"functional": "PBEsol"}, "run_in": "PBEsol", "as_run": ["The crystal was first relaxed again in that method, from 10.93 to 10.94 Å³ per atom.", "The LO–TO splitting is from Born charges and ε∞ found by perturbation theory with PBEsol."], "by_quantity": ["standard entropy: PBEsol, harmonic, at 298 K, on the crystal relaxed again in that", "heat capacity: PBEsol, harmonic, at constant volume, at 298 K, on the crystal relaxed again in that", "highest phonon at Γ without LO–TO splitting: PBEsol, harmonic, on the crystal relaxed again in that"], "in_general": "Force constants come from frozen waves, after relaxing the crystal again if the functional is another, and the LO–TO splitting from Born charges. Anharmonicity is left out, so a structure that heat keeps stable can have imaginary modes. Soft modes depend strongly on the cell, and therefore on the functional. Nine in ten simple crystals' entropies lie within 6% of measured ones (76 tests; CRC Handbook; Robie and Hemingway, 1995). The DFT code gives the forces and Born charges. Our own scripts find the force constants and frequencies at the calculated wavevectors. phonopy interpolates between them, and the scripts sum over its modes."}, "notes": ["Harmonic phonons with PBEsol, by frozen waves at 10 distinct wavevectors, interpolated by phonopy from a superlattice that is at least 13 Å across. The crystal was first relaxed again in that method, from 10.93 to 10.94 Å³ per atom. The LO–TO splitting is from Born charges and ε∞ found by perturbation theory with PBEsol.", "Dispersion: every mode's frequency in cm⁻¹ along three lines from Γ, in the reciprocal axes of the conventional cell, up to the wave that doubles the primitive cell. A point with * is interpolated. At ζ = 0 the modes have the field of a long wave along that line."], "values": {"has_no_imaginary_phonon_by_PBEsol": true, "lowest_optical_phonon_at_Γ_(negative_if_imaginary)_by_PBEsol_in_cm⁻¹": 97, "highest_phonon_at_Γ_without_the_LO_shift_by_PBEsol_in_cm⁻¹": 902, "lowest_phonon_among_the_waves_that_double_the_cell_(negative_if_imaginary)_by_PBEsol_in_cm⁻¹": 47, "most_imaginary_phonon_(negative_or_0_if_there_is_none)_by_PBEsol_in_cm⁻¹": 0, "top_of_the_phonon_spectrum_by_PBEsol_in_cm⁻¹": 910, "mean_phonon_frequency_by_PBEsol_in_cm⁻¹": 399, "ratio_of_the_lowest_phonon_gap's_upper_edge_to_its_lower_(1_if_there_is_no_gap)_by_PBEsol": 1, "zero-point_energy_by_PBEsol_in_meV_per_atom": 74.3, "vibrational_entropy_at_298_K_by_PBEsol_in_J/(K·mol_of_atoms)": 17.3, "harmonic_heat_capacity_at_298_K_by_PBEsol_in_J/(K·mol_of_atoms)": 18.1}, "structure": {"cell": {"a": 4.685, "b": 5.687, "c": 4.923, "beta": 90.5}, "sites": [["Mg", "2e", 0, 0.1712, 0.25], ["W", "2f", 0.5, 0.6827, 0.25], ["O", "4g", 0.243, 0.1229, 0.5995], ["O", "4g", 0.284, 0.3925, 0.0634]], "relaxed_in": "r²SCAN", "starting_structure": "a measured one from the Crystallography Open Database"}, "notes_on_the_results": {"notes": ["Structure in PBEsol: {\"group\": \"P2/c\", \"cell\": {\"a\": 4.693, \"b\": 5.683, \"c\": 4.921, \"beta\": 90.57}, \"sites\": [[\"Mg\", \"2e\", 0, 0.1716, 0.25], [\"W\", \"2f\", 0.5, 0.6815, 0.25], [\"O\", \"4g\", 0.2424, 0.1228, 0.6004], [\"O\", \"4g\", 0.2845, 0.3933, 0.0642]]} Neighbours: Mg has 6 O (2 at 2.06, 2 at 2.07 and 2 at 2.16 Å) [MgO₆ octahedron, angles 78 to 104°]. W has 6 O (2 at 1.80, 2 at 1.90 and 2 at 2.13 Å) [WO₆ octahedron, uneven bonds, angles 75 to 103°]. O1 has 1 W at 1.80 Å and 2 Mg at 2.07 and 2.16 Å. O2 has 2 W at 1.90 and 2.13 Å and 1 Mg at 2.06 Å. The shortest Mg–Mg distance is 3.14 Å, W–W 3.21 Å and Mg–W 3.48 Å.", "Stability: no mode is imaginary at the wavevectors that were calculated, and the interpolation finds none between them, though it can miss a weak instability to a uniform strain.", "At Γ the optical modes are at 97, 148, 179, 185, 210, 239, 258, 261, 267, 276, 288, 296, 303, 326, 334, 346, 347, 355, 386, 406, 431, 458, 497, 506, 542, 561, 666, 673, 705, 774, 800, 856 and 902 cm⁻¹. That is without the field of a longitudinal wave, with which the highest is 904 cm⁻¹. The whole spectrum's top is 910 cm⁻¹.", "On the zone's boundary, where a wave doubles the cell, the lowest mode at each point is 47 cm⁻¹ at q = (0, 1/2, 0), 83 cm⁻¹ at q = (1/2, 0, 0), 87 cm⁻¹ at q = (1/2, 1/2, 0), 91 cm⁻¹ at q = (0, 0, 1/2), 97 cm⁻¹ at q = (0, 1/2, 1/2), 97 cm⁻¹ at q = (1/2, 0, 1/2) and 99 cm⁻¹ at q = (1/2, 1/2, 1/2). The softest has 81% of its kinetic energy on W and 10% on O, and moves the atoms mostly along a. W moves furthest. Here q is in the reciprocal axes of the conventional cell.", "The spectrum has no gap wider than 6 cm⁻¹.", "The mean frequency is 399 cm⁻¹. By element it is 295 for Mg, 193 for W and 477 for O. At 298 K the root-mean-square displacement along one axis, averaged over all directions, is 0.080 Å for Mg, 0.062 Å for W and 0.079 Å for O.", "The zero-point energy is 74.3 meV per atom, and the vibrational free energy, with it, is 51 meV per atom at 298 K, −28 at 600 K and −186 at 1000 K. At 298 K the entropy is 17.3 and the heat capacity at constant volume 18.1 J/(K·mol of atoms), which is 73% of 3R. These leave out anharmonicity and thermal expansion.", "Along (ζ, 0, 0), ζ = 0: 0 (×3), 97, 148, 179, 194, 210, 239, 258, 261, 276, 286, 288, 303, 303, 326, 334, 346, 355, 386, 406, 408, 431, 480, 497, 506, 542, 588, 666, 673, 705, 800, 856, 885, 902; ζ = 1/4*: 49, 56, 92, 97, 146, 183, 208, 208, 230, 254, 263, 268, 278, 293, 299, 309 (×2), 322, 345, 372, 372, 393, 433, 434, 469, 481, 511, 545, 602, 672, 677, 697, 782, 864, 879, 903; ζ = 1/2: 83, 85, 86, 133, 154, 185, 206, 211, 225, 257, 263, 265, 267, 285, 295, 298, 307, 332, 338, 347, 382, 399, 435, 450, 453, 462, 513, 549, 619, 678, 680, 686, 766, 871, 876, 901.", "Along (0, ζ, 0), ζ = 0: 0 (×3), 97, 148, 179, 185, 210, 239, 258, 267, 274, 276, 288, 296, 303, 329, 346, 347, 355, 386, 388, 406, 448, 458, 506, 536, 542, 561, 666, 705, 756, 774, 800, 902, 904; ζ = 1/4*: 24, 48, 74, 96, 157, 160, 199, 221, 246, 262, 267, 269, 271, 284, 288, 309, 314, 349, 352, 369, 382, 393, 405, 444, 451, 501, 529, 548, 564, 667, 706, 756, 772, 797, 899, 907; ζ = 1/2: 47, 76, 91, 115, 143, 161, 203, 230, 252, 262, 263, 269, 277, 280, 290, 291, 322, 342, 366, 368, 389, 395, 401, 439, 444, 493, 526, 549, 566, 668, 708, 755, 771, 794, 896, 910.", "Along (0, 0, ζ), ζ = 0: 0 (×3), 97, 148, 179, 186, 210, 258, 261, 261, 267, 276, 288, 303, 326, 329, 334, 346, 355, 386, 402, 406, 431, 459, 497, 506, 542, 666, 673, 705, 712, 800, 833, 856, 902; ζ = 1/4*: 54, 56, 100, 118, 148, 171, 186, 206, 236, 251, 267, 269, 279, 285, 304, 315, 327, 344, 347, 353, 375, 389, 416, 430, 459, 484, 517, 541, 662, 688, 694, 712, 808, 829, 863, 894; ζ = 1/2: 91 (×2), 124 (×2), 155 (×2), 212 (×2), 233 (×2), 257 (×2), 277 (×2), 319 (×2), 330 (×2), 349 (×2), 371 (×2), 430 (×2), 466 (×2), 532 (×2), 671 (×2), 707 (×2), 820 (×2), 877 (×2)."]}, "run_times": {"this_calculation": ["PBEsol single point, 87 runs: from 2 s (12 atoms, 72 k-points) to 57 s (24 atoms, 64 k-points) on 4 vCPUs, summing to 30 min.", "PBEsol single point, 37 runs (48 atoms, 32 k-points): 10 to 57 s each on 16 vCPUs, summing to 14 min.", "PBEsol relaxation (12 atoms, 72 k-points, 8 steps): 18 s on 4 vCPUs (Intel Xeon).", "PBEsol single point with band energies, 3 runs (12 atoms, 72 k-points): from 3 s (bands at 10 k-points) to 32 s (bands at 139 k-points) on 4 vCPUs (Intel Xeon), summing to 39 s.", "PBEsol DFPT permittivity and Born charges with their ground state (12 atoms, 72 k-points, 288-point k-mesh for the field's response in a reduced basis): 26 s on 16 vCPUs (AMD EPYC).", "phonopy, phonon spectrum and thermal properties from given force constants (12 atoms): 4 s on 4 vCPUs (AMD EPYC).", "phonopy, phonon dispersion from given force constants (12 atoms): 1 s on 4 vCPUs (AMD EPYC).", "Together these used 5.8 vCPU-hours."]}}